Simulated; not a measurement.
{"material": "amorphous Sb₂₂Ge₂₀Se₃₁Te₂₇", "nominal_atomic_percent": {"Ge": 20.0, "Sb": 22.0, "Se": 31.0, "Te": 27.0}, "how_its_cells_were_made": "A learned potential (a NEP) cooled 6 melts of about 100 atoms (starting temperature 1200 K) at 0.7 K/ps, under 0.3 GPa, and another, PET-MAD, annealed them. VASP, in r²SCAN+rVV10 without spin, then relaxed each glass's atoms and volume at 0 K. The melts were cooled under a load, which was chosen to bring six trial glasses near their measured densities. So fast a quench leaves more disorder than a real glass has, and the composition may really crystallise or unmix.", "cell": "Number 2 of 6. One cell's values scatter about the glass's.", "atoms_in_the_cell": {"Ge": 20, "Sb": 22, "Se": 31, "Te": 27}, "structure": {"method": "A learned potential's quench, last relaxed in r²SCAN+rVV10 by our DFT code.", "cubic_cell_side_angstrom": 14.662, "positions_angstrom": {"Ge": [[6.31, 10.4, 7.58], [0.4, 4.41, 3.76], [11.97, 12.33, 13.43], [14.28, 0.18, 8.07], [4.55, 13.31, 11.64], [7.55, 2.51, 6.25], [5.25, 6.07, 11.02], [0.6, 6.81, 7.87], [1.67, 6.28, 11.0], [10.69, 1.75, 7.62], [13.9, 12.62, 0.61], [7.86, 3.31, 9.81], [8.75, 13.14, 2.54], [0.99, 0.25, 11.34], [4.22, 3.78, 4.0], [11.97, 8.36, 6.22], [5.54, 2.43, 12.6], [8.62, 8.25, 8.51], [9.31, 9.85, 12.43], [0.07, 12.39, 4.93]], "Sb": [[5.58, 13.94, 4.45], [12.58, 2.81, 9.15], [12.48, 9.49, 2.78], [9.82, 5.39, 7.4], [11.41, 0.39, 4.25], [2.4, 9.29, 3.09], [6.73, 8.5, 13.14], [7.26, 0.1, 14.41], [6.47, 2.15, 1.7], [12.41, 8.18, 13.65], [3.43, 13.56, 8.22], [3.24, 4.6, 6.46], [3.87, 11.86, 0.66], [5.38, 6.89, 2.2], [8.67, 10.36, 5.08], [3.92, 9.33, 9.94], [8.7, 4.97, 14.64], [11.88, 5.58, 2.19], [12.24, 10.38, 10.33], [11.46, 0.78, 10.96], [0.86, 5.43, 14.55], [14.55, 2.75, 11.8]], "Se": [[12.82, 6.96, 7.98], [14.52, 11.07, 2.33], [11.07, 5.68, 13.92], [13.67, 10.6, 12.51], [4.93, 8.96, 3.72], [11.31, 14.3, 6.74], [7.55, 6.52, 11.61], [7.97, 0.34, 3.91], [1.9, 6.83, 5.91], [4.04, 0.58, 13.02], [7.26, 4.7, 7.72], [0.65, 12.71, 7.43], [7.1, 8.47, 6.39], [7.16, 9.92, 9.73], [5.22, 3.71, 14.58], [8.44, 1.26, 8.41], [10.82, 8.3, 11.16], [13.49, 13.83, 10.33], [4.59, 6.97, 8.93], [3.95, 10.36, 7.51], [5.77, 13.87, 9.74], [13.8, 7.69, 1.33], [10.56, 3.38, 5.87], [13.16, 5.51, 4.56], [7.83, 1.78, 12.45], [7.46, 12.22, 6.63], [5.41, 11.65, 13.13], [0.93, 4.83, 9.06], [1.88, 3.36, 13.33], [13.78, 9.37, 5.11], [2.86, 9.43, 0.51]], "Te": [[5.03, 1.48, 6.35], [13.9, 3.57, 1.46], [10.28, 7.43, 4.48], [6.49, 5.35, 4.19], [6.91, 11.31, 2.58], [9.95, 14.42, 0.59], [14.17, 0.43, 4.07], [1.58, 12.9, 13.83], [10.9, 12.24, 3.81], [2.06, 1.3, 9.05], [4.76, 3.57, 10.39], [1.07, 8.7, 9.72], [1.21, 2.82, 5.68], [10.52, 4.52, 10.08], [3.96, 7.19, 12.98], [2.43, 12.23, 10.56], [4.3, 0.35, 2.16], [7.97, 7.69, 0.99], [12.43, 1.72, 13.38], [2.71, 11.94, 4.22], [10.04, 12.06, 11.04], [10.52, 10.45, 0.15], [9.61, 3.61, 2.21], [10.48, 10.15, 7.47], [0.66, 0.02, 1.31], [2.5, 5.59, 2.61], [13.87, 6.07, 12.15]]}}, "density": {"method": "The volume that VASP's r²SCAN+rVV10 gave after the learned potential's quench.", "known_error": "It was about 4% under the measured density in 32 chalcogenide glasses and films.", "g_per_cm3": 5.28}, "thermal_conductivity": {"method": "Calculated by the harmonic theory of Allen and Feldman, in r²SCAN+rVV10 without spin, by our plane-wave PAW DFT code. That relaxed the cell's atoms again at its volume, to 0.003 eV/Å, and found its force constants by perturbation theory, at 300 eV and Γ. They were interpolated to 4×4×4 wavevectors. The long-ranged forces of the Born charges are left out in this cell, where the filled and empty levels at that k-point, which may be a defect's, lie within 0.5 eV, and the levels there are smeared by 0.05 eV. A mode's diffusivity sums its couplings to the others by the heat flux, and we gave that sum's delta function a Gaussian's standard deviation of 0.32 meV, which is four spacings of the lower half of the modes. The modes have Bose–Einstein statistics, and the structure is frozen at every temperature. Anharmonicity, the long free paths of sound waves, any electrons' heat and a film's interfaces are left out.", "known_error": "It usually reads low, and it failed its check on changes. For about 35 chalcogenide glasses and films at room temperature, it gave a median of about 0.75 of the measured value, and 0.6 to 1.15 for eight in ten. Most bulk selenides read about 0.7, as did Ge₂Sb₂Te₅, the best-measured film, while one laboratory's films and two Te-rich glasses mostly read high. It followed the changes among bulk Ge–Ga–Se glasses, but among like tellurides it did worse than assuming none. Other temperatures are unchecked, and many such glasses soften or crystallise below 600 K.", "at_300_k_w_per_m_k": 0.15, "along_x_y_and_z_at_300_k_w_per_m_k": [0.151, 0.139, 0.159], "by_temperature_w_per_m_k": {"100 K": 0.139, "150 K": 0.145, "200 K": 0.148, "250 K": 0.149, "300 K": 0.15, "400 K": 0.15, "500 K": 0.151, "600 K": 0.151}}, "run_times": ["r²SCAN+rVV10 relaxation, perturbation theory and Allen–Feldman sums in our DFT code (100 atoms): 1,228 s on 16 vCPUs (AMD EPYC)."]}